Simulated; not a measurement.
{"formula": "LiAcNpO5", "space_group": "C2/c", "property": "band gap", "method": {"name": "HSE06, without phonons or spin–orbit coupling", "program": "dft", "known_error": "We have no test on such magnets, and in our tests on four magnetic dioxides of actinides HSE06 missed the measured gap by 0.3 eV on average."}, "notes": ["Spin–orbit coupling, which is left out, splits a partly filled f shell, and may change this gap markedly.", "Coordinates of k are in the reciprocal axes of the conventional cell.", "The remaining notes are on the crystal's structure and ground state.", "A partly filled 5f shell has several states in r²SCAN, and a calculation can end in one that is up to 0.1 eV per atom above the lowest, with another gap and another ranking of the magnetic orders.", "The ground state's moments on neptunium are the spins alone, without the orbital moments that spin–orbit coupling brings. The real moments on neptunium, and their order, may be quite different, or they may vanish.", "r²SCAN puts the filled 5f levels of neptunium too high and the empty ones too low, so the real gap may be much wider than r²SCAN's, as it was by 1.5 to 2 eV in our tests of three dioxides.", "r²SCAN can choose the wrong magnetic order, or give one to a crystal that really has none."], "structure": {"cell": {"a": 6.866, "b": 9.67, "c": 7.848, "beta": 111.66}, "sites": [["Li", "4e", 0, 0.3123, 0.25], ["Ac", "4e", 0, 0.6638, 0.25], ["Np", "4a", 0, 0, 0], ["O", "4e", 0, 0.9182, 0.25], ["O", "8f", 0.0999, 0.1952, 0.0939], ["O", "8f", 0.196, 0.4512, 0.4221]], "relaxed_in": "r²SCAN", "starting_structure": "a calculated one from the Alexandria database"}, "values": {"band_gap_eV": 3.86, "gap_type": "indirect", "valence_top_at": "zone-boundary point k = (0, 1, 0)", "conduction_bottom_at": "Γ", "least_direct_gap_eV": 3.9, "least_direct_gap_at": "zone-boundary point k = (0, 1, 0)", "band_gap_with_spin_orbit_eV": null}, "ground_state": {"method": "r²SCAN", "program": "dft", "energy_above_hull_meV_per_atom": 0, "band_gap_eV": 1.98, "band_gap_with_spin_orbit_eV": 1.63, "magnetic_order": "antiferromagnetic"}, "notes_on_the_results": {"notes": ["HSE06 with spin–orbit coupling isn't set up here for magnets. The change that the coupling makes in r²SCAN would leave a gap of 3.51 eV, but what it does to this partly filled shell there needn't hold in HSE06."]}, "run_times": {"this_property": ["HSE06 single point with band energies, 2 runs (16 atoms, 30 k-points, spin-polarised): 6.9 min (bands at 7 k-points) and 7.2 min (bands at 5 k-points) on 32 vCPUs (Intel Xeon).", "PBEsol+U single point, 2 runs (16 atoms, 12 k-points, spin-polarised): 23 to 28 s each on 4 vCPUs (Intel Xeon).", "PBEsol+U search for the lowest filling of the orbitals (16 atoms, 12 k-points, spin-polarised, light settings): 54 s on 4 vCPUs (Intel Xeon).", "Together these used 7.6 vCPU-hours."]}}